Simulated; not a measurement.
{"formula": "MnZr2TiS6", "space_group": "R3", "property": "relaxed structure and formation energy", "method": {"name": "r²SCAN", "program": "dft", "known_error": "On magnetic metals in our tests, it missed measured formation enthalpies by 0.08 eV per atom and volumes by 2% on average. Its competing phases and elements may have used any of our builds. Put on one zero, their energies agreed within 0.13 meV per atom in nine of ten, but about one magnetic run in fifty ended in another state."}, "notes": ["A learned potential took the relaxation's first steps, and DFT finished it. No distortion of lower symmetry was looked for, except any that an order of spins or orbitals brings, so the crystal may be unstable against one.", "The hull is built from a list of measured and predicted phases of these elements, in the same method. Most of those were relaxed by a learned potential and then loosely by DFT, which in a few left the potential's cell as it was.", "In our tests the cohesive energies of 22 transition metals missed by 0.4 eV per atom on average, and a compound carries its elements' errors in proportion.", "The states at the Fermi level are averaged over about 0.1 eV.", "A label such as Zr1 counts that element's sites, in the structure's order.", "Our list of phases has no other structure of this formula, so none was compared.", "Without a U, r²SCAN can turn an insulating sulfide or selenide with moments into a metal, as r²SCAN did GaV₄S₈ in our tests, though most such metals had no gap in HSE06 either.", "r²SCAN can give a metal moments that are too large, or that the real one lacks, and can choose the wrong order."], "caution": "Some of these results are doubtful; see the notes after them.", "values": {"formation_energy_eV_per_atom": -1.564, "energy_above_hull_meV_per_atom": 77, "cohesive_energy_eV_per_atom": 5.27, "band_gap_eV": 0.0, "states_at_fermi_level_per_eV_per_atom": 0.19, "unenhanced_sommerfeld_coefficient_mJ_per_K2_per_mol_of_atoms": 0.45, "density_g_per_cm3": 3.91, "volume_Å3_per_atom": 20.27, "magnetic_order": "ferrimagnetic", "kind_of_order_is_decided_in_this_method": false, "net_moment_μB_per_formula_unit": 3.0, "dimensions_of_bonding": 3, "is_polar": true, "nearest_neighbours_Å": {"Mn–S": 2.5, "Ti–S": 2.51, "Zr–S": 2.56}, "neighbours": {"Mn": "6 S (3 at 2.50 and 3 at 2.64 Å) and 1 Zr at 3.22 Å [MnS₆ octahedron, angles 84 to 96°]", "Zr1": "6 S (3 at 2.56 and 3 at 2.57 Å) and 1 Mn at 3.22 Å [ZrS₆ octahedron, angles 87 to 94°]", "Zr2": "6 S (3 at 2.56 and 3 at 2.58 Å) and 1 Ti at 3.15 Å [ZrS₆ octahedron, angles 85 to 96°]", "Ti": "6 S (3 at 2.51 and 3 at 2.52 Å) and 1 Zr at 3.15 Å [TiS₆ octahedron]", "S1": "1 Mn at 2.50 Å, 1 Ti at 2.52 Å and 2 Zr at 2.56 and 2.58 Å", "S2": "1 Ti at 2.51 Å, 2 Zr at 2.56 and 2.57 Å and 1 Mn at 2.64 Å"}, "lowest_mixture_of_other_formulas": [{"formula": "ZrS2", "space_group": "P-3m1", "share_of_atoms": 0.35, "formation_energy_eV_per_atom": -1.793, "structure_is_from": "the Materials Project"}, {"formula": "Ti3S4", "space_group": "P6_3/m", "share_of_atoms": 0.233, "formation_energy_eV_per_atom": -1.663, "structure_is_by_analogy": true}, {"formula": "Zr5S8", "space_group": "R-3m", "share_of_atoms": 0.217, "formation_energy_eV_per_atom": -1.854, "structure_is_by_analogy": true}, {"formula": "MnS", "space_group": "F-43m", "share_of_atoms": 0.2, "formation_energy_eV_per_atom": -1.12, "structure_is_from": "the Materials Project"}], "energy_above_that_mixture_meV_per_atom": 77}, "structure": {"cell": {"a": 6.316, "c": 17.599}, "sites": [["Mn", "3a", 0, 0, 0], ["Zr", "3a", 0, 0, 0.1832], ["Zr", "3a", 0, 0, 0.6861], ["Ti", "3a", 0, 0, 0.5071], ["S", "9b", 0.015, 0.3498, 0.2606], ["S", "9b", 0.0108, 0.682, 0.0946]], "relaxed_in": "r²SCAN", "before_relaxation": {"source": "a calculated one from the Alexandria database", "space_group": "R3", "cell": {"a": 6.277, "c": 17.614}, "sites": [["Mn", "3a", 0, 0, 0], ["Zr", "3a", 0, 0, 0.1774], ["Zr", "3a", 0, 0, 0.6803], ["Ti", "3a", 0, 0, 0.5038], ["S", "9b", 0.0084, 0.351, 0.2551], ["S", "9b", 0.0174, 0.6821, 0.0893]]}}, "notes_on_the_results": {"notes": ["Through its 6 S, Mn shares a face with 1 Zr, edges with 3 Zr, and corners with 3 Zr and 6 Ti. Through its 6 S, Zr1 shares a face with 1 Mn, edges with 3 Ti, and corners with 3 Mn and 6 Zr (Zr–S–Zr 130 to 133°). Through its 6 S, Zr2 shares a face with 1 Ti, edges with 3 Mn, and corners with 6 Zr (Zr–S–Zr 130 to 133°) and 3 Ti. Through its 6 S, Ti shares a face with 1 Zr, edges with 3 Zr, and corners with 6 Mn and 3 Zr.", "The formation energy is relative to antiferromagnetic δ-Mn (lower in r²SCAN than its usual form), ω-Zr (lower in r²SCAN than its usual form), ω-Ti (lower in r²SCAN than its usual form) and orthorhombic S₈.", "The MnS in the mixture lies 45 meV per atom below its usual form, which is in space group Fm-3m (COD 9008675).", "The magnetic order is undecided, since the states that were compared may fill their orbitals differently.", "A distortion to a lower symmetry strains the crystal by up to 0.3% and shifts atoms by up to 0.05 Å, which is averaged out in the structure that is given. Before that averaging, Ti has 6 S at 2.49 to 2.55 Å.", "It has no gap, as the valence and conduction bands overlap, by at least 0.22 eV."]}, "run_times": {"relaxation_and_ground_state": ["The learned potential PET-OMat, first guess at the structure, which DFT may not use (10 atoms): 7 s on 4 vCPUs (AMD EPYC).", "r²SCAN single point (10 atoms, 4×4×4 k-mesh, spin-polarised): 2.2 min on 4 vCPUs (AMD EPYC).", "r²SCAN relaxation, 7 runs (spin-polarised): from 11 s (10 atoms, 6×6×6 k-mesh, 6 steps) to 68 s (20 atoms, 96 k-points, 8 steps) on 16 vCPUs (AMD EPYC), summing to 5.2 min.", "r²SCAN single point, 6 runs (10 atoms, spin-polarised, light settings): from 6 s to 23 s (both of those: 4×4×4 k-mesh) on 4 vCPUs (AMD EPYC), summing to 91 s.", "r²SCAN single point, 20 runs (spin-polarised): from 12 s (10 atoms, 448 k-points) to 64 s (20 atoms, 224 k-points) on 16 vCPUs (AMD EPYC), summing to 12 min.", "r²SCAN single point with band energies, 5 runs (10 atoms, 448 k-points, spin-polarised): from 30 s (bands at 15 k-points) to 89 s (bands at 654 k-points) on 16 vCPUs, summing to 4.2 min.", "Together these used 6.0 vCPU-hours."]}}